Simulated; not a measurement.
{"formula": "ScCm(BO3)2", "space_group": "R-3", "property": "band gap", "method": {"name": "HSE06, without phonons or spin–orbit coupling, but for the values that name the coupling", "program": "dft", "known_error": "We have no test on such magnets, and in our tests on four magnetic dioxides of actinides HSE06 missed the measured gap by 0.3 eV on average."}, "notes": ["That is with the moments along c, and is only an estimate, since a magnet's band edges may be other states in the two methods.", "Coordinates of k are in the reciprocal axes of the conventional cell.", "The remaining notes are on the crystal's structure and ground state.", "Nearly all the compounds of Cm from which the hull is built are copies of like elements' compounds, so a missing competing phase is likelier than usual.", "r²SCAN can choose the wrong magnetic order, or give one to a crystal that really has none."], "caution": "The crystal's structure or ground state is in some doubt; see the notes after the results.", "values": {"band_gap_eV": 5.99, "gap_type": "direct", "valence_top_at": "zone-boundary point k = (0, 0.5, 1)", "conduction_bottom_at": "zone-boundary point k = (0, 0.5, 1)", "least_direct_gap_eV": 5.99, "band_gap_with_spin_orbit_eV": 5.57}, "structure": {"cell": {"a": 4.936, "c": 16.248}, "sites": [["Sc", "3a", 0, 0, 0], ["Cm", "3b", 0, 0, 0.5], ["B", "6c", 0, 0, 0.2571], ["O", "18f", 0.0327, 0.2938, 0.7446]], "relaxed_in": "r²SCAN", "starting_structure": "a guess, made by putting other elements into another crystal's structure, with its cell estimated from like compounds, by learned potentials and a fit to DFT's volumes"}, "ground_state": {"method": "r²SCAN", "program": "dft", "energy_above_hull_meV_per_atom": 11, "band_gap_eV": 3.99, "band_gap_with_spin_orbit_eV": 3.57, "magnetic_order": "ferromagnetic", "kind_of_order_is_decided_in_this_method": false}, "notes_on_the_results": {"notes": ["Both edges belong to the majority spin.", "The gap with spin–orbit coupling is HSE06's, less the 0.42 eV that the coupling takes from the gap in r²SCAN on this structure.", "The remaining notes are on the crystal's structure and ground state.", "The magnetic order is undecided, since the lowest states are too close to rank with confidence.", "The gap depends on the order: in r²SCAN and on the same k-points, another state, with opposed spins and no net moment, has a gap that is 0.12 eV wider."]}, "run_times": {"this_property": ["HSE06 single point with band energies (10 atoms, 4×4×4 k-mesh, bands at 1 k-point, spin-polarised): 35 s on 16 vCPUs (Intel Xeon)."]}}